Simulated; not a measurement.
{"formula": "RuSbAs", "space_group": "P2/m", "property": "band gap", "method": {"name": "HSE06, without phonons or spin–orbit coupling, but for the values that name the coupling", "program": "dft", "known_error": "In our tests on 13 compounds of Ru, Rh or Os without moments, to which it gave under 2.3 eV, HSE06's gap was always wider than the measured one, by 0.35 eV on average."}, "notes": ["HSE06's band edges were sought on its k-mesh, at points where the ground state's bands lie at or near their edges, and where its own levels pointed to a narrower gap. So a place that symmetry doesn't fix is usually taken from those bands, and is only rough.", "The change that spin–orbit coupling makes to the gap is from HSE06 made self-consistent with it.", "Coordinates of k are in the reciprocal axes of the conventional cell."], "caution": "The crystal's structure or ground state is in some doubt; see the notes after the results.", "structure": {"cell": {"a": 5.733, "b": 3.12, "c": 6.492, "beta": 92.71}, "sites": [["Ru", "1a", 0, 0, 0], ["Ru", "1h", 0.5, 0.5, 0.5], ["Sb", "2m", 0.1832, 0, 0.645], ["As", "2n", 0.3225, 0.5, 0.1345]], "relaxed_in": "r²SCAN", "starting_structure": "a calculated one from the Alexandria database"}, "values": {"band_gap_eV": 0.32, "gap_type": "indirect", "valence_top_at": "zone-boundary point k = (0.5, 0.5, −0.5)", "conduction_bottom_at": "near k = (0, 0.26, 0)", "least_direct_gap_eV": 0.85, "least_direct_gap_at": "zone-boundary point k = (0, 0.5, 0.5)", "band_gap_with_spin_orbit_eV": 0.35, "least_direct_gap_with_spin_orbit_eV": 0.81}, "ground_state": {"method": "r²SCAN", "program": "dft", "energy_above_hull_meV_per_atom": 102, "band_gap_eV": 0.0, "band_gap_with_spin_orbit_eV": 0.0, "magnetic_order": "none"}, "notes_on_the_results": {"notes": ["The remaining notes are on the crystal's structure and ground state.", "The ground state's bands, in r²SCAN, touch or overlap only slightly, and that functional can close a real gap."]}, "run_times": {"this_property": ["HSE06 single point with band energies, 2 runs (6 atoms, 150 k-points): 15 s (bands at 6 k-points) and 33 s (bands at 5 k-points) on 16 vCPUs.", "HSE06+SOC single point with band energies, 2 runs (6 atoms, 150 k-points): 2.8 min (bands at 2 k-points) and 3.0 min (bands at 5 k-points) on 16 vCPUs (Intel Xeon).", "Together these used 1.7 vCPU-hours."]}}